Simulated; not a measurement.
{"formula": "SiP", "space_group": "Cmc2_1", "property": "point defect", "of": {"defect": "Si vacancy", "site": ["Si", "4a", 0, 0.205, 0.4438]}, "method": {"name": "HSE06 supercell at one k-point, with the atoms held where r²SCAN+rVV10 left them after a search in PBEsol, and corrected for its size", "program": "VASP 6.6.1, with our DFT code for the band gap and the permittivities, and pydefect 0.10.1 for the correction"}, "notes": ["The remaining notes are on the crystal's structure and ground state.", "The gap in r²SCAN+rVV10 is typically 20 to 30% too narrow, by our tests."], "caution": "Some of these results are doubtful; see the notes after them.", "structure": {"cell": {"a": 3.518, "b": 20.508, "c": 13.829}, "sites": [["Si", "4a", 0, 0.0599, 0], ["Si", "4a", 0, 0.1707, 0.0416], ["Si", "4a", 0, 0.202, 0.6129], ["Si", "4a", 0, 0.205, 0.4438], ["Si", "4a", 0, 0.4326, 0.9288], ["Si", "4a", 0, 0.4356, 0.0981], ["P", "4a", 0, 0.0004, 0.6401], ["P", "4a", 0, 0.1138, 0.3521], ["P", "4a", 0, 0.2311, 0.9018], ["P", "4a", 0, 0.3106, 0.6423], ["P", "4a", 0, 0.3444, 0.1897], ["P", "4a", 0, 0.4589, 0.3993]], "relaxed_in": "r²SCAN+rVV10", "starting_structure": "a measured one from the Crystallography Open Database"}, "values": {"host_band_gap_eV": 1.87, "stable_charges": [0, -1, -2], "further_charges_may_be_stable": true, "transition_levels": [{"charges": "0/-1", "above_valence_band_eV": 1.32, "below_conduction_band_eV": 0.56}, {"charges": "-1/-2", "above_valence_band_eV": 1.38, "below_conduction_band_eV": 0.5}]}, "ground_state": {"method": "r²SCAN+rVV10", "program": "our DFT code", "energy_above_hull_meV_per_atom": 0, "magnetic_order": "none"}, "notes_on_the_results": {"notes": ["Charges from +2 to −2 were calculated, in a supercell of 72 atoms whose images lie 10.6 Å apart. There, at one mean-value k-point, away from Γ, VASP relaxed 20 defect structures with PBEsol, and then, with r²SCAN+rVV10, the best at each charge that the defect held. A relaxation stops, often at its first step in the second functional, once it is predicted to gain under 4 meV more in the first or 8 meV in the second, and that gain is counted. One that runs out of steps may have up to 50 meV left. The size correction (after Kumagai and Oba) uses a static permittivity of 6.8 to 10.8 by axis. Of three sites it is on the one that is lowest at a charge of 0, by 0.27 and 1.37 eV in PBEsol. Its other charges were started only there, and on another site its levels may differ. Of the six sites that Si has, only three were calculated.", "VASP then ran HSE06 on three of the defect's structures and on the perfect cell, with the atoms held. Those are the states that were stable in r²SCAN or might become so, and the hybrid hasn't tested any other charge. The valence-band top is the perfect cell's highest level, moved by r²SCAN's step from its k-point to the true top, and the gap of 1.9 eV is HSE06's by our DFT code.", "As the Fermi level rises through the gap, the defect's charge goes from 0 to −1, then −2. (0/−1) lies 1.32 eV above the valence-band top and 0.56 eV below the conduction-band bottom. (−1/−2) lies 1.38 eV above the valence-band top and 0.50 eV below the conduction-band bottom. No positive state was found to be stable in the gap.", "Counting from the valence-band top, the study from r²SCAN+rVV10's energies, in the same gap, has (0/−1) at 1.29 eV; (−1/−2) at 1.36 eV.", "At a charge of 0, one P atom nearby moves 2.2 Å, into the empty site, and then has 2 P at 2.21 Å and 1 Si at 2.28 Å. At a charge of −1, with one unpaired electron and 54% of the atoms' spin on two Si, one P atom nearby moves 2.1 Å, into the empty site, and then has 2 P at 2.23 Å and 1 Si at 2.29 Å. At a charge of −2, one Si atom nearby moves 1.1 Å, to lie between two empty sites, and then has 6 P at 2.43 to 2.51 Å.", "At a charge of +2 at least one starting structure didn't settle, or rearranged the whole cell, and is left out.", "At a charge of 0 and −1 it has in effect become P on Si's site beside a vacancy of P. No barrier to that change was calculated, so a plain vacancy may persist, with other levels. Only the nearest neighbours are listed, so longer bonds may be left out.", "The study in r²SCAN has these doubts, which the hybrid hasn't tested. Two or more of the vacancy's holes can bond the anions around it in many ways, and the search began from few of those. In our tests on cations' vacancies a wider one lowered some states by over 1 eV, and changed the stable charges of 25 of 38, mostly by adding a positive one low in the gap. So at the charges that hold that many holes the energy may be too high, and a stable charge or a level may be missing or wrong.", "The charge −1 is stable by only 0.03 eV, which is within this method's error, so it may not be stable at all."], "on_the_method": {"known_error": "This sort of defect wasn't checked systematically, but donors' levels deeper than 0.1 eV were 0.3 eV from measured ones on average, and anion vacancies' 0.5 eV."}}, "run_times": {"this_property": ["Our DFT code, r²SCAN single point (24 atoms, 20 k-points): 20 s on 4 vCPUs (AMD EPYC).", "Our DFT code, r²SCAN single point (24 atoms, 135 k-points): 18 s on 16 vCPUs (AMD EPYC).", "Our DFT code, r²SCAN single point with band energies, 3 runs (24 atoms, 20 k-points): from 9 s (bands at 15 k-points) to 26 s (bands at 67 k-points) on 16 vCPUs (AMD EPYC), summing to 50 s.", "Our DFT code, HSE06 single point with band energies (24 atoms, 40 k-points, bands at 5 k-points): 3.5 min on 32 vCPUs (AMD EPYC).", "Our DFT code, r²SCAN single point with band energies (24 atoms, 81 k-points, bands at 4 k-points): 11 s on 16 vCPUs (AMD EPYC).", "Our DFT code, r²SCAN DFPT Γ-point phonons, permittivity and Born charges with their ground state (24 atoms, 40 k-points, further k-points of its own for the field's response): 2.0 min on 16 vCPUs (AMD EPYC).", "pydefect, finite-size charge corrections, 18 runs: 2 to 3 s each on 4 vCPUs, summing to 39 s.", "Its runs, timed or not, include those on the perfect crystal, and the semilocal search for the defect's structures."]}}